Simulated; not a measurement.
{"formula": "MoCrPd6", "space_group": "P4/mmm", "property": "orbital make-up of the electronic states", "method": {"name": "r²SCAN, with Löwdin's projections of the states", "program": "our DFT code", "known_error": "In our tests on 61 crystals, our DFT code and VASP agreed within 0.05 eV on a centre and 1 point on a share nine times in ten, but another choice of orbitals often changes a share by 10 to 60% of itself, and typically moves a centre by 0.1 eV, or by 0.3 for an early metal's d and 0.7 for a metal's p."}, "notes": ["Our DFT code projects the states on free atoms' orbitals, made orthogonal by Löwdin's method, and our own script averages over energy, so counts and shares are approximate.", "A shell's centre is the mean energy of the middle 80% of its filled states, over all its element's atoms, and its marks are the means around their 10% and 90% points. Its count includes its share of the bonds, so a formally empty shell has one too.", "Energies are from the Fermi level, and states are counted down to −12 eV, or −17 for Mo 4d and Cr 3d. A shell may have gaps between its marks, so its centre is a mean and needn't be a level. Weight in a distant band can pull a mark far out, and the centre too.", "Densities of states are of both spins, and are converged to about 5%, except beside narrow peaks and in dips. Those at the Fermi level are averaged over about 0.1 eV, so beside a steep edge they take in its tail.", "The rest of the states lies in shells that aren't named, such as most elements' outer s, or in no orbital, as between the atoms. Most metals' empty p shells aren't projected on, so their neighbours' counts and shares take in part of that weight.", "The remaining notes are on the crystal's structure and ground state.", "r²SCAN puts the magnetic metals Cr, Fe and Co too low in energy beside many of their compounds, so one that has been made can seem unstable, most of all where that element is among its competing phases.", "r²SCAN can give a metal moments that are too large, or that the real one lacks, and can choose the wrong order."], "values": {"filled_shells": {"Mo 4d": {"electrons_per_atom": 5.0, "centre_eV": -3.12, "lower_mark_eV": -5.5, "upper_mark_eV": -0.4}, "Cr 3d": {"electrons_per_atom": 4.8, "centre_eV": -1.58, "lower_mark_eV": -4.2, "upper_mark_eV": -0.3}, "Pd 4d": {"electrons_per_atom": 9.3, "centre_eV": -3.18, "lower_mark_eV": -5.2, "upper_mark_eV": -1.1}}, "states_at_the_fermi_level_per_eV_per_atom": 0.41, "mean_states_per_eV_per_atom_in_ranges_from_the_fermi_level": {"−1.5 to 0 eV": 1.1, "−0.3 to 0 eV": 0.78, "0 to 0.3 eV": 0.53, "0 to 1.5 eV": 0.73}, "shares_at_the_fermi_level_percent": {"Pd 4d": 36, "Mo 4d": 28, "Cr 3d": 23, "the rest": 14}, "states_at_the_fermi_level_per_eV_per_atom_of_its_element": {"Mo 4d": 0.9, "Cr 3d": 0.75, "Pd 4d": 0.19}}, "structure": {"cell": {"a": 3.897, "c": 7.825}, "sites": [["Mo", "1a", 0, 0, 0], ["Cr", "1b", 0, 0, 0.5], ["Pd", "1c", 0.5, 0.5, 0], ["Pd", "1d", 0.5, 0.5, 0.5], ["Pd", "4i", 0, 0.5, 0.2439]], "relaxed_in": "r²SCAN", "starting_structure": "a calculated one from the Alexandria database"}, "ground_state": {"method": "r²SCAN", "program": "our DFT code", "energy_above_hull_meV_per_atom": 21, "magnetic_order": "antiferromagnetic"}, "notes_on_the_results": {"notes": ["Within 1.5 eV of the Fermi level the density of states, per eV and atom and averaged over about 0.1 eV, is highest (1.44) at −0.40 eV. Within 1.5 eV of the Fermi level it is lowest (0.41) at the Fermi level."]}, "run_times": {"this_property": ["Our DFT code, r²SCAN single point with density of states (16 atoms, 245 k-points, 1,296-point k-mesh for the density of states, spin-polarised): 2.4 min on 16 vCPUs (Intel Xeon)."]}}